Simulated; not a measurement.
{"formula": "La4Mg3Ni2", "space_group": "P2/m", "property": "electric field gradients and quadrupole couplings", "method": {"name": "r²SCAN", "program": "our DFT code", "known_error": "In our tests on 74 crystals, 83 quadrupole couplings of various elements lay typically 10% from the measured ones, and within 25% four times in five, though small ones can be far off."}, "notes": ["The gradients are for atoms at rest. Vzz is the tensor's principal value of largest size. A coupling is the size of eQVzz/h, for the isotope's tabulated quadrupole moment Q (Stone, IAEA, INDC(NDS)-0833, 2021). A site's number counts its element's sites in the structure's order.", "The gradient at Ni is less sure than the known error says. In our repeats of gradients over 0.3 × 10²¹ V/m² that passed our other checks, our DFT code's and VASP's sizes differed by over a quarter at 17 of 48 sites of Ni and 12 of 44 of Ir, against 4% of all others."], "caution": "Some of these results are doubtful; see the notes after them.", "structure": {"cell": {"a": 7.934, "b": 3.788, "c": 8.626, "beta": 109.94}, "sites": [["La", "2m", 0.0948, 0, 0.7182], ["La", "2m", 0.3976, 0, 0.1775], ["Mg", "1b", 0, 0.5, 0], ["Mg", "2n", 0.2985, 0.5, 0.4913], ["Ni", "2n", 0.3389, 0.5, 0.901]], "relaxed_in": "r²SCAN", "starting_structure": "a calculated one, made by putting other elements into a structure from the Materials Project or the Crystallography Open Database and relaxing it with the learned potential PET-OMat"}, "values": {"sites": {"La1": {"Vzz_1e21_V_per_m2": 5.9, "asymmetry": 0.72, "Vzz_axis": "at 53° to its shortest bond (to Ni)", "isotope": "139La", "quadrupole_coupling_size_MHz": 29.4, "highest_NQR_line_MHz": 5.95}, "La2": {"Vzz_1e21_V_per_m2": -2.95, "asymmetry": 0.93, "Vzz_axis": "at 54° to its shortest bond (to Ni)", "isotope": "139La", "quadrupole_coupling_size_MHz": 14.7, "highest_NQR_line_MHz": 2.85}, "Mg1": {"Vzz_1e21_V_per_m2": -1.06, "asymmetry": 0.68, "isotope": "25Mg", "quadrupole_coupling_size_MHz": 5.08, "highest_NQR_line_MHz": 1.42}, "Mg2": {"Vzz_1e21_V_per_m2": 0.49, "asymmetry": 0.88, "isotope": "25Mg", "quadrupole_coupling_size_MHz": 2.38, "highest_NQR_line_MHz": 0.641}, "Ni": {"Vzz_1e21_V_per_m2": 5.63, "asymmetry": 0.81, "isotope": "61Ni", "quadrupole_coupling_size_MHz": 22.1, "highest_NQR_line_MHz": 12.2}}}, "ground_state": {"method": "r²SCAN", "program": "our DFT code", "energy_above_hull_meV_per_atom": 0, "magnetic_order": "none"}, "notes_on_the_results": {"notes": ["At Mg1, Mg2 and Ni, a coarser mesh of k-points may change the gradient by up to a quarter, or by 0.04 × 10²¹ V/m² where it is small.", "Where the asymmetry is near 1, Vzz's sign and axis say little."]}, "run_times": {"this_property": ["Our DFT code, r²SCAN single point with electric field gradients, 2 runs (9 atoms): 26 s (792 k-points) and 49 s (1,584 k-points) on 16 vCPUs (AMD EPYC)."]}}